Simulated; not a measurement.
{"formula": "ZrBr3", "space_group": "P6_3/mcm", "property": "phonon spectrum", "method": {"name": "harmonic phonons by finite displacements in r²SCAN+rVV10", "program": "Our DFT code for the forces and phonopy 4.13 for the interpolation, with our own scripts for the force constants and sums", "known_error": "In our tests of r²SCAN, 11 of 136 crystals with a measured structure had an imaginary mode, and in 7 crystals whose lowest mode was at 20i to 73i cm⁻¹, VASP's lay within 9 cm⁻¹ of it."}, "notes": ["The force constants are from frozen waves at 6 distinct wavevectors, on a superlattice that is at least 12 Å across.", "Its magnetic state has less symmetry than its space group, as has any distortion that comes with it, which can split modes, and where it makes two kinds of one named point, the softer is listed.", "The band gap in r²SCAN+rVV10 is too small for Born charges, so the LO–TO splitting is left out near Γ, and the top of each band of modes may be too low. So may the highest frequency, and any gap between the bands may be too wide or not be real.", "The zone's boundary is listed only where a wave doubles the cell.", "A negative frequency is an imaginary one.", "The remaining notes are on the crystal's structure and ground state.", "r²SCAN+rVV10 can choose the wrong magnetic order, or give one to a crystal that really has none."], "caution": "Some of these results are doubtful; see the notes after them.", "values": {"has_imaginary_modes": true, "most_imaginary_frequency_cm-1": -130, "most_imaginary_at": "M", "highest_frequency_cm-1": 263, "optical_frequencies_at_gamma_cm-1": [-126, 49, 70, 72, 72, 76, 76, 86, 86, 119, 119, 152, 164, 174, 174, 174, 174, 194, 196, 241, 241], "frequencies_at_zone_boundary_cm-1": {"M": [-130, 24, 30, 30, 43, 58, 71, 76, 81, 81, 87, 90, 114, 117, 150, 164, 173, 173, 175, 176, 187, 192, 247, 263], "A": [38, 38, 38, 38, 61, 61, 86, 86, 86, 86, 103, 103, 134, 134, 134, 134, 169, 169, 220, 220, 220, 220, 239, 239], "L": [45, 45, 46, 46, 49, 49, 82, 82, 87, 87, 101, 101, 136, 136, 138, 138, 171, 171, 222, 222, 225, 225, 227, 227]}, "dispersion_cm-1": {"(ζ, 0, 0)": {"ζ = 0": [-126, 0, 0, 0, 49, 70, 72, 72, 76, 76, 86, 86, 119, 119, 152, 164, 174, 174, 174, 174, 194, 196, 241, 241], "ζ = 1/8*": [-127, 9, 10, 16, 47, 67, 72, 73, 77, 78, 86, 86, 118, 119, 152, 164, 174, 174, 174, 174, 194, 194, 242, 245], "ζ = 1/4*": [-128, 17, 18, 30, 41, 63, 71, 74, 79, 80, 86, 88, 117, 118, 151, 164, 174, 174, 174, 175, 190, 193, 244, 253], "ζ = 3/8*": [-130, 22, 25, 35, 40, 59, 71, 76, 80, 81, 87, 90, 115, 118, 150, 164, 173, 174, 175, 175, 188, 192, 246, 260], "ζ = 1/2": [-130, 24, 30, 30, 43, 58, 71, 76, 81, 81, 87, 90, 114, 117, 150, 164, 173, 173, 175, 176, 187, 192, 247, 263]}, "(ζ, ζ, 0)": {"ζ = 0": [-126, 0, 0, 0, 49, 70, 72, 72, 76, 76, 86, 86, 119, 119, 152, 164, 174, 174, 174, 174, 194, 196, 241, 241], "ζ = 1/6*": [-129, 19, 22, 33, 39, 62, 71, 75, 79, 80, 87, 88, 116, 118, 151, 164, 173, 174, 174, 175, 189, 193, 246, 255], "ζ = 1/4*": [-130, 24, 27, 36, 41, 58, 72, 75, 81, 82, 88, 90, 115, 117, 150, 164, 173, 174, 175, 175, 186, 192, 251, 259], "ζ = 1/3*": [-131, 26, 27, 40, 40, 56, 73, 73, 82, 82, 89, 89, 115, 115, 150, 164, 173, 173, 175, 175, 184, 192, 257, 257], "ζ = 1/2": [-130, 24, 30, 30, 43, 58, 71, 76, 81, 81, 87, 90, 114, 117, 150, 164, 173, 173, 175, 176, 187, 192, 247, 263]}, "(0, 0, ζ)": {"ζ = 0": [-126, 0, 0, 0, 49, 70, 72, 72, 76, 76, 86, 86, 119, 119, 152, 164, 174, 174, 174, 174, 194, 196, 241, 241], "ζ = 1/8*": [-101, 9, 9, 39, 50, 69, 71, 71, 73, 73, 89, 89, 120, 120, 152, 162, 162, 171, 187, 187, 197, 200, 240, 240], "ζ = 1/4*": [17, 17, 41, 53, 61, 61, 68, 70, 76, 76, 91, 91, 124, 124, 151, 151, 154, 177, 199, 199, 208, 216, 236, 236], "ζ = 3/8*": [27, 27, 49, 49, 57, 65, 81, 81, 90, 90, 91, 99, 128, 128, 141, 141, 161, 175, 210, 210, 225, 229, 229, 235], "ζ = 1/2": [38, 38, 38, 38, 61, 61, 86, 86, 86, 86, 103, 103, 134, 134, 134, 134, 169, 169, 220, 220, 220, 220, 239, 239]}}, "density_of_states": {"bin_width_cm-1": 20, "percent_of_modes": [1, 9, 11, 14, 13, 4, 7, 8, 9, 7, 6, 6, 5, 0], "percent_imaginary": 2.1}, "mean_frequency_cm-1": null, "zero_point_energy_meV_per_atom": null, "vibrational_entropy_J_per_K_mol_atoms": null, "isochoric_heat_capacity_J_per_K_mol_atoms": null}, "structure": {"cell": {"a": 6.748, "c": 6.211}, "sites": [["Zr", "2b", 0, 0, 0], ["Br", "6g", 0.3267, 0, 0.25]], "relaxed_in": "r²SCAN+rVV10", "starting_structure": "a calculated one from the Materials Project"}, "ground_state": {"method": "r²SCAN+rVV10", "program": "our DFT code", "energy_above_hull_meV_per_atom": 0, "magnetic_order": "antiferromagnetic"}, "notes_on_the_results": {"notes": ["With so small a gap the electrons are smeared by 0.15 eV, as a metal's are, which can put some of them across it.", "There are imaginary modes at 3 of the 6 wavevectors that were calculated. The lowest calculated mode is 130i cm⁻¹ at M. It has 89% of its kinetic energy on Zr and 11% on Br, and moves the atoms mostly along c. Zr moves furthest. So the crystal would distort at 0 K, unless zero-point motion prevents it. Heat can make such a structure stable, which harmonic phonons can't show.", "The sums over the modes don't count as values, since they need every mode to be real. With every imaginary mode, which is 2.1% of all, taken as a real one of the same size, the sums over the zone give a mean frequency of 124 cm⁻¹, a zero-point energy of 23.0 meV per atom, and at 298 K an entropy of 42.7 and a heat capacity of 24.0 J/(K·mol of atoms). The lowest gap in the spectrum runs from 104 to 114 cm⁻¹.", "The forces are those of its calculated antiferromagnetic order at 0 K.", "The dispersion's lines are in the reciprocal axes of the conventional cell, and run from Γ up to the wave that doubles the primitive cell. A point with * is interpolated, which is least sure for the lowest branches, and can make a real mode imaginary. A mode with * that lies below the lowest calculated one may be the interpolation's own error. The moments make some equivalent directions unlike. Each line is only one of those, and its indices don't say which. Without the LO–TO splitting, its longitudinal modes may be too low at ζ = 0, and any interpolated point is less sure.", "The remaining notes are on the crystal's structure and ground state.", "In r²SCAN+rVV10, a gap as narrow as this crystal's is often half the real one, or less."]}, "run_times": {"this_property": ["Our DFT code, r²SCAN+rVV10 single point, 39 runs (spin-polarised): from 12 s (16 atoms, 240 k-points) to 6.3 min (32 atoms, 120 k-points) on 16 vCPUs, summing to 73 min.", "phonopy, phonon spectrum and thermal properties from given force constants (8 atoms): 1 s on 4 vCPUs (AMD EPYC).", "phonopy, phonon density of states from given force constants (8 atoms): 2 s on 4 vCPUs (AMD EPYC).", "phonopy, phonon dispersion from given force constants (8 atoms): 1 s on 4 vCPUs (AMD EPYC).", "Together these used 19 vCPU-hours."]}}